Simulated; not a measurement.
{"formula": "Hf2AlGe3", "space_group": "Amm2", "property": "surface energy and work function", "of": {"face": "(0 0 1)", "terminations": ["Ge, with Hf at 0.55 Å beneath it as cut", "Ge, with Hf at 0.53 Å beneath it as cut"]}, "method": {"name": "r²SCAN on a slab", "program": "dft", "known_error": "In our r²SCAN tests, work functions were 0.2 eV too low on average and up to 0.7 (37 faces of 16 crystals), and five elements' mean surface energies within 21% of measurement; compounds' are untested."}, "notes": ["The surface stress is rough: in our test on one face of a metal, it went from 0.8 to 1.9 N/m with the mesh and the thickness.", "The cut breaks 28.0 Hf–Ge (3.08 to 3.10 Å), 14.0 Ge–Ge (2.68 Å) and 14.0 Hf–Hf (3.52 Å) bonds per nm², for the two new faces together.", "The slab's two sides differ, so its energy and stress are their means, and any pair of numbers is in the order of the terminations.", "The slab is bare and stoichiometric. A learned potential (PET-OMat) chose its cut and starting positions, from which r²SCAN relaxed it, with its middle held. A reconstruction may have been missed, and no other thickness was tried.", "The values leave out spin–orbit coupling."], "structure": {"cell": {"a": 3.765, "b": 3.797, "c": 14.806}, "sites": [["Hf", "2a", 0, 0, 0], ["Hf", "2b", 0.5, 0, 0.201], ["Al", "2a", 0, 0, 0.3501], ["Ge", "2a", 0, 0, 0.664], ["Ge", "2b", 0.5, 0, 0.5356], ["Ge", "2b", 0.5, 0, 0.8512]], "relaxed_in": "r²SCAN", "starting_structure": "a calculated one, made by putting other elements into a structure from the Materials Project or the Crystallography Open Database and relaxing it with the learned potential PET-OMat", "slab": {"atoms": 12, "thickness_A": 14.8, "surface_cell": {"a": 3.76, "b": 3.8, "gamma": 90.0}}}, "values": {"mean_surface_energy_J_per_m2": 1.2, "work_function_eV": [4.16, 4.14], "mean_tensile_surface_stress_averaged_over_directions_N_per_m": 1.9, "outer_atoms_move_out_from_slab_middle_A": [{"Ge": -0.09}, {"Ge": -0.06}]}, "ground_state": {"method": "r²SCAN", "program": "dft", "energy_above_hull_meV_per_atom": 0, "magnetic_order": "none"}, "run_times": {"this_property": ["The learned potential PET-OMat, first guess at the structure, which DFT may not use (6 atoms): 8 s on 4 vCPUs (Intel Xeon).", "The learned potential PET-OMat, screening and relaxations of candidate slabs, 3 runs (at most 112 atoms): from 64 s (1 face) to 2.6 min (13 faces) on 16 vCPUs (AMD EPYC), summing to 4.8 min.", "r²SCAN relaxation in a fixed cell (12 atoms, 100 k-points, cell with vacuum, 4 steps): 60 s on 4 vCPUs (Intel Xeon 6975P-C).", "r²SCAN relaxation in a fixed cell, 4 runs (cell with vacuum): from 63 s (24 atoms, 50 k-points, 5 steps) to 11 min (60 atoms, 25 k-points, 9 steps) on 16 vCPUs (Intel Xeon), summing to 16 min.", "r²SCAN single point, 5 runs: from 56 s (6 atoms, 2,100 k-points) to 4.3 min (48 atoms, 60 k-points, cell with vacuum) on 4 vCPUs, summing to 11 min.", "r²SCAN single point, 5 runs: from 41 s (6 atoms, 2,160 k-points) to 8.1 min (60 atoms, 56 k-points, cell with vacuum) on 16 vCPUs (Intel Xeon), summing to 15 min.", "Together these used 10 vCPU-hours.", "These runs were for 5 cuts of its faces together."]}}